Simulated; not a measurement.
{"formula": "AgAuSe4", "space_group": "P2_1/m", "property": "electric field gradients and quadrupole couplings", "method": {"name": "r²SCAN+rVV10", "program": "dft", "known_error": "These runs use's own PAW data, which differ from the ground state's."}, "notes": ["The gradients are for atoms at rest. Vzz is the tensor's principal value of largest size. A coupling is the size of eQVzz/h, for the isotope's tabulated quadrupole moment Q (Stone, IAEA, INDC(NDS)-0833, 2021). A site's number counts its element's sites in the structure's order.", "Spin–orbit coupling is left out, which can move the gradients at and beside Au. In our tests it moved some heavy elements' by next to nothing, and Bi's in Bi₂Se₃ by over half.", "The remaining notes are on the crystal's structure and ground state.", "The ground state's two gaps alone don't show whether spin–orbit coupling has inverted the bands.", "r²SCAN+rVV10 puts Cu's and Ag's filled d levels too high, so such a compound's gap is typically 0.6 to 1.1 eV too narrow, and can close."], "caution": "Some of these results are doubtful; see the notes after them.", "structure": {"cell": {"a": 4.312, "b": 7.682, "c": 8.458, "beta": 93.61}, "sites": [["Ag", "2e", 0.4818, 0.25, 0.6525], ["Au", "2a", 0, 0, 0], ["Se", "2e", 0.3473, 0.25, 0.9485], ["Se", "2e", 0.403, 0.25, 0.3466], ["Se", "4f", 0.0609, 0.007, 0.2954]], "relaxed_in": "r²SCAN+rVV10", "starting_structure": "a calculated one, made by putting other elements into a structure from the Materials Project or the Crystallography Open Database and relaxing it with the learned potential PET-OMat"}, "values": {"sites": {"Ag": {"Vzz_1e21_V_per_m2": -7.93, "asymmetry": 0.2}, "Au": {"Vzz_1e21_V_per_m2": 22.1, "asymmetry": 0.1, "Vzz_axis": "at 90° to its shortest bond (to Se)", "isotope": "197Au", "quadrupole_coupling_size_MHz": 293, "highest_NQR_line_MHz": 147}, "Se1": {"Vzz_1e21_V_per_m2": -27.5, "asymmetry": 0.43}, "Se2": {"Vzz_1e21_V_per_m2": -45.6, "asymmetry": 0.38}, "Se3": {"Vzz_1e21_V_per_m2": -40.5, "asymmetry": 0.98}}}, "ground_state": {"method": "r²SCAN+rVV10", "program": "dft", "energy_above_hull_meV_per_atom": 0, "magnetic_order": "none"}, "notes_on_the_results": {"notes": ["Among the atoms of Au, Vzz lies along 2 different directions.", "By Löwdin's projections in the DFT code, Au's d orbitals hold 9.46 electrons, and dxy + dx²−y² − (dxz + dyz)/2 − dz² is −0.36, with z along the axis of Vzz. These counts move charge from anions to cations, so they compare only between sites with like neighbours, and to about 0.03 electron. A positive imbalance makes Vzz more positive, but uneven p orbitals, which aren't counted, often outweigh it.", "The gradient at Au is less sure than the known error says. Those of linear gold(I) were 11 to 38% too small, and those of square-planar gold(III) up to 1.9 mm/s off, most of all where the measured one is near zero.", "At Ag, Se1, Se2 and Se3, a coarser mesh of k-points may change the gradient by up to a quarter, or by 0.04 × 10²¹ V/m² where it is small.", "Where the asymmetry is near 1, Vzz's sign and axis say little."]}, "run_times": {"this_property": ["r²SCAN+rVV10 single point with electric field gradients (12 atoms, 728 k-points): 66 s on 16 vCPUs (Intel Xeon).", "r²SCAN+rVV10 single point with electric field gradients on a coarser k-mesh as a check (12 atoms, 330 k-points): 75 s on 4 vCPUs (Intel Xeon).", "r²SCAN+rVV10 single point (12 atoms, 330 k-points): 28 s on 16 vCPUs (AMD EPYC).", "Together these used 30 vCPU-minutes."]}}